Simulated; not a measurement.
{"fragment": "CH3C(O)O", "formula": "C2H3O2", "face": "Mo(321)", "about": "Part of a network of reactions for the thermal atomic layer deposition of Mo on itself. The slab was cut from the crystal at rev-vdW-DF2's lattice (a = 3.149 Å), and is 8.2 Å thick, with its lowest 45% of atoms held. It has narrow (110) terraces, between close-packed steps. In rev-vdW-DF2's tests of this slab with Cl, CO and an adatom, a finer k-mesh than the energies' moved an energy of adsorption by up to 0.02 eV (0.9%), a wider cell (where the site was the same) by 0.010 eV (0.5%), and more held layers by 0.007 eV (0.4%), where the percentages are of those energies' mean size.", "method": "Plane-wave PAW DFT. rev-vdW-DF2 made the structures and vibrations, from starts that learned potentials proposed, and r²SCAN+rVV10, optB88-vdW and RPBE are single points on those structures. optB88-vdW is close kin to rev-vdW-DF2, so their agreement shows little, and RPBE has no dispersion, so it binds large fragments too weakly. A star marks what is adsorbed. Each fragment is alone in its cell on a clean face, where a film that grows is crowded and rough. Energies are electronic, with no zero-point energy unless they say so. The slab is Mo66, with its lowest 30 atoms held, in a cell of 1.11 nm² by 25 Å, with a dipole correction. Its k-mesh is 2×2 shifted for structures and 3×3 for energies, which are extrapolated from a Gaussian smearing of 0.2 eV. Each energy had a search for lower electronic states. rev-vdW-DF2's also tested for a magnet, and the other methods have spin only where it found one. Free molecules and solids were relaxed in rev-vdW-DF2 too, in cells and meshes of their own, and each method has one cutoff for them and the slab. Atoms count as bonded within 1.22 times the sum of their covalent radii plus 0.1 Å, and hollows of different stacking aren't told apart. Wavenumbers are with the slab held still, so by the reduced mass the stretch of a bond to one of its atoms is too low, by up to about half where that atom is much the lighter.", "search": "The learned potential PET-MAD relaxed 112 starts, which were made by docking it at random sites. It then tried 64 changes to the lowest. Another learned potential relaxed 144 more starts. DFT relaxed 3 of the proposed structures.", "known_errors": ["Against 9 binding energies of H, O and small molecules on Ru, Rh and Ir, derived from measurements, the mean absolute error was 0.33 eV (29% of the mean size) in rev-vdW-DF2, 0.49 (43%) in r²SCAN+rVV10, 0.33 (29%) in optB88-vdW and 0.29 (25%) in RPBE. In rev-vdW-DF2, all of them were too strong. RPBE's error is mostly that of NH₃ and two alkanes, which it binds too weakly or not at all. In rev-vdW-DF2, 7 differences between them of over 0.2 eV (0.61 on average) were 25% off, and 100% had the right sign. So rev-vdW-DF2 missed our pass mark (0.2 eV and 25%, with differences under 50% off and 85% right in sign). Trends between faces are barely tested. No measured case had a halogen, a precursor or a large ligand, or was on Mo or a compound.", "A random 75 early fragments were searched again, about three times as hard and from another seed. In rev-vdW-DF2 that found a state over 0.1 eV lower (3% of a mean formation energy) in 6 of them, by at most 0.8 eV. The larger ones among them had had about 50 to 65 starts on PET-MAD, where later ones have 112."], "formation_energy_eV": {"reaction": "2 CH4(g) + 2 H2O(g) → CH3C(O)O* + 4.5 H2(g)", "rev-vdW-DF2": -0.17, "r²SCAN+rVV10": -0.09, "optB88-vdW": -0.33, "RPBE": 0.74, "range": "1.07 eV, 322% of their mean size (0.24 eV without RPBE)", "signs": "differ, but only by RPBE's"}, "in_rev-vdW-DF2": {"bonded": "O to 1 Mo (×2)", "bonds_to_the_slab_Å": {"O6–Mo(s)": [2.08], "O7–Mo(s)": [2.08]}, "own_bonds_Å": {"C1–H2": 1.09, "C1–H3": 1.1, "C1–H4": 1.1, "C1–C5": 1.5, "C5–O6": 1.28, "C5–O7": 1.27}, "bader_charge_e": -0.67, "bader_charges_e": {"C1": 0.03, "H2": 0.04, "H3": 0.04, "H4": 0.05, "C5": 1.53, "O6": -1.18, "O7": -1.18}, "work_function_eV": {"clean": 4.45, "with_it": 3.91}, "d_band_centre_of_the_bonded_atoms_when_clean_eV": -0.15, "largest_move_of_a_slab_atom_Å": 0.15, "wavenumbers_cm-1": "24 71 108 109 130 194 296 522 568 635 928 1005 1019 1336 1388 1394 1434 1460 2959 3028 3073", "poses_and_their_eV_above_it_on_the_structures_mesh": [["O to 1 Mo (×2)", 0.0], ["C to 2 Mo; O to 2 Mo (×2)", 0.1], ["O to 1 Mo; O to 2 Mo", 0.34]], "structure_Å": "C1 0.00 0.00 4.18; H2 0.45 -0.87 4.68; H3 -0.92 0.32 4.69; H4 0.72 0.83 4.23; C5 -0.27 -0.30 2.74; O6 -1.21 0.34 2.15; O7 0.45 -1.17 2.15; Mo(s) -1.56 0.31 0.10; Mo(s) 0.50 -1.65 0.12"}, "run_times": ["a search for a fragment's poses with the learned potential PET-MAD (73 atoms): 551 s on 16 vCPUs (AMD EPYC).", "relaxations with a learned potential, and not DFT (73 atoms): 30 s on one shared H100.", "rev-vdW-DF2 relaxation of a slab, 4 runs (66 to 73 atoms): 29 to 293 s each on 16 vCPUs (AMD EPYC).", "rev-vdW-DF2 single point on a slab, with a search for lower electronic states, 4 runs (66 to 73 atoms): 16 to 709 s each on 16 vCPUs (AMD EPYC, Intel Xeon).", "r²SCAN+rVV10 single point on a slab, with a search for lower electronic states, 2 runs (66 to 73 atoms): 117 to 628 s each on 16 vCPUs (AMD EPYC, Intel Xeon).", "optB88-vdW single point on a slab, with a search for lower electronic states, 2 runs (66 to 73 atoms): 36 to 80 s each on 16 vCPUs (AMD EPYC).", "RPBE single point on a slab, with a search for lower electronic states, 2 runs (66 to 73 atoms): 34 to 85 s each on 16 vCPUs (AMD EPYC, Intel Xeon).", "rev-vdW-DF2 force constants of an adsorbate by finite differences in the DFT code, 2 runs (73 atoms): 426 to 748 s each on 16 vCPUs (AMD EPYC, Intel Xeon)."]}